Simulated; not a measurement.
{"material": "amorphous SiO₂/largely crystalline HfO₂ with an oxide layer of 75% Ba and 25% Dy", "family": "dipole layers between amorphous silica and largely crystalline hafnia", "design": {"dopant": "Ba", "codopant": "Dy", "share": 25}, "added_cations_1e14_per_cm2": {"Ba": 5.44, "Dy": 1.81}, "method": "Learned potentials made this structure. NEP89 quenched the two films, and PET-MAD relaxed them, and then, with every mass set to 25 u, melted the middle of the stack at 5000 K, held it at 3200 K for 4.5 ps, cooled it to 1400 K in 9 ps and then to 100 K, and relaxed it. r²SCAN in our DFT code at 500 eV (PAW, Γ point, dipole correction) then relaxed it for up to 12 steps, towards 0.12 eV/Å. Atoms tagged 0 stayed where the potentials put them, and those tagged 2 moved as one body. The undoped stacks' and crystalline oxides' values were calculated beforehand in our DFT code, with the same PAW files. A threshold shift is the vacuum step of a blank, which is the same stack with a layer of HfO₂, less this stack's. The learned potential is poor for open 4f shells, so it melted Y in place of Dy, and only the DFT relaxation tells the two apart. There Dy is trivalent, with its 4f electrons held in the core, so their levels are left out of the gap.", "check_against_measurements": "This method missed its check: for six elements, differences between mean shifts were 0.32 V off, where 0.25 was allowed and predicting no change gives 0.44. That supports a large change's direction, and not its size. The other quantities are unchecked. No measured shift was compared for Ba. Measured with Dy alone, in other stacks: about −0.25 V from a 1 nm cap, of which an unknown share reached the interface (Van Elshocht et al., Journal of Vacuum Science and Technology B 27, 209, 2009).", "limits": "There is no silicon channel, gate metal or fixed charge, and the layer was put at the interface by hand. The potentials have no explicit long-range electrostatics. PET-MAD's energies favour large dipoles more than r²SCAN's do, so it probably exaggerates differences between layers. The slab's free faces can set its gap. The melt's height is fixed by an assumed volume for each oxide, which the added thickness mostly repeats.", "note": "This is one small glass. Its step scatters from glass to glass by 0.6 to 1.2 V, depending on the layer, so only the mean of many is a prediction. A state's shares are as our DFT code divides it among the atoms, and another division would give other shares.", "caution": "Some of these results are doubtful; see the notes after them.", "zero_of_the_shifts": "The blank only adds HfO₂ to HfO₂, which should shift nothing, yet its vacuum step lies 0.26 ± 0.05 V from that of the stack with no layer, for an unknown cause. So the zero of these shifts is unsure by about that much, and those from the blank were mostly more negative than the measured ones.", "threshold_shift_of_all_cells_V": {"mean": -1.202, "standard_error": 0.08, "cells": 128, "mean_from_the_stack_with_no_layer": -0.937}, "r2SCAN": {"vacuum_step_hafnia_less_silica_eV": -0.962, "slab_gap_eV": 4.026, "highest_filled_state_shares": {"Si": 0.08, "O": 0.92, "Hf": 0.0, "Dy": 0.0, "Ba": 0.0}, "lowest_empty_state_shares": {"Si": 0.0, "O": 0.44, "Hf": 0.53, "Dy": 0.01, "Ba": 0.02}, "threshold_shift_V": -0.566, "largest_force_left_eV_per_angstrom": 0.151, "dopants": {"Ba": {"effective_coordination_number": 5.73, "oxygen_bond_angstrom": 2.678, "share_of_its_oxygens_on_Si": 0.75, "share_of_its_oxygens_on_Hf": 0.43}, "Dy": {"effective_coordination_number": 4.95, "oxygen_bond_angstrom": 2.24, "share_of_its_oxygens_on_Si": 0.7, "share_of_its_oxygens_on_Hf": 0.4}}, "Si_O_Si_bridges": 38, "oxygens_on_one_Si": 19, "O_O_bonds": 0}, "structure_from_the_learned_potentials": {"cell_angstrom": [10.5, 10.5, 30.0], "elements": "Si O O O O O O O O O Si O Si O O Si Si Si O O O O Si O O O O O Si O O Si O O O Si Si O O O O O O O O Si O Si O O Si Si Si O Si Si Si Si O O Si O O Si O O O Si O O Si O O O Hf Hf Hf O O Hf Hf O O O O Hf O O O Hf O O Hf O O O Hf O O Hf Hf Hf O Hf O O O O Hf O Hf O O O Hf Hf O O O O Hf O Hf O Hf O O O O Hf O O O O O O O Hf O O O O Hf Hf Dy Ba O O O Ba Ba O O Ba O O Dy Ba O Ba O", "tags": "10111111100010110000100100100100111111000100100010111111100011001100011121121111111122221112121212122121122122222111212221212212122211211121122211111111111111111", "positions_angstrom": [[2.999, 1.181, 14.621], [1.604, 3.578, 8.858], [8.946, 1.64, 9.96], [2.036, 6.639, 8.996], [3.926, 6.672, 10.808], [8.373, 9.636, 9.988], [8.11, 2.906, 13.565], [2.491, 4.711, 10.802], [2.797, 9.466, 10.347], [5.848, 6.997, 9.221], [1.526, 3.075, 7.325], [8.261, 9.441, 5.594], [10.259, 1.429, 10.908], [1.726, 1.472, 7.26], [6.456, 7.356, 16.158], [4.918, 7.004, 16.488], [8.939, 3.014, 6.24], [4.393, 4.19, 7.267], [9.164, 0.213, 7.717], [5.529, 4.785, 6.209], [5.29, 8.96, 10.816], [5.599, 0.946, 6.423], [9.341, 0.075, 6.099], [0.379, 2.972, 11.139], [7.541, 5.536, 7.778], [2.897, 3.779, 6.662], [4.089, 0.712, 13.427], [0.413, 10.182, 5.838], [8.28, 0.438, 9.038], [0.513, 5.081, 15.824], [4.138, 5.215, 8.5], [7.196, 8.347, 6.226], [9.232, 8.455, 12.239], [6.158, 6.78, 12.077], [4.651, 0.897, 10.867], [1.347, 9.539, 9.653], [0.409, 6.649, 9.015], [2.835, 2.793, 14.539], [1.435, 9.415, 8.078], [3.192, 10.084, 6.189], [8.231, 4.339, 5.537], [10.14, 0.809, 12.338], [5.116, 2.912, 7.963], [6.744, 0.899, 8.752], [8.345, 7.031, 10.069], [7.1, 5.345, 6.219], [7.702, 2.66, 7.264], [7.386, 6.855, 8.722], [0.24, 8.242, 10.03], [7.171, 6.848, 5.538], [1.062, 4.134, 10.253], [3.197, 5.766, 9.698], [5.119, 1.466, 12.358], [3.627, 0.763, 16.063], [4.328, 10.03, 10.056], [9.095, 8.382, 10.682], [5.414, 7.336, 10.786], [1.708, 10.411, 6.821], [7.702, 8.119, 7.756], [9.097, 1.572, 5.448], [7.584, 1.502, 14.066], [5.18, 3.046, 12.399], [4.488, 10.1, 8.418], [6.295, 1.896, 7.561], [0.201, 4.385, 18.58], [0.722, 0.457, 10.03], [5.653, 8.899, 6.244], [4.717, 10.113, 6.809], [10.487, 3.394, 6.751], [0.051, 5.401, 10.097], [10.224, 6.24, 14.893], [10.079, 6.755, 7.747], [4.551, 5.971, 24.551], [0.474, 2.395, 20.869], [3.73, 0.446, 20.432], [5.99, 9.474, 23.025], [9.373, 4.534, 17.124], [0.506, 6.177, 20.937], [9.704, 7.482, 18.685], [7.342, 1.023, 20.301], [2.001, 7.584, 20.321], [6.749, 1.378, 15.473], [7.117, 1.197, 18.333], [2.951, 5.764, 20.12], [2.11, 5.973, 24.5], [0.74, 2.473, 23.019], [9.802, 9.473, 24.551], [4.875, 0.724, 22.733], [2.009, 7.921, 18.406], [8.449, 0.826, 16.884], [7.281, 7.943, 19.371], [10.124, 7.723, 22.737], [5.3, 8.367, 19.627], [4.876, 7.722, 22.738], [8.841, 10.169, 20.355], [10.126, 4.224, 22.735], [8.08, 7.544, 17.438], [2.11, 2.473, 24.493], [4.466, 5.546, 15.944], [8.656, 4.221, 24.128], [5.993, 2.473, 23.03], [10.106, 4.246, 20.445], [9.802, 5.972, 24.551], [9.104, 7.759, 20.476], [2.12, 0.247, 19.303], [4.876, 4.222, 22.737], [2.151, 0.72, 22.538], [8.505, 3.026, 20.066], [0.741, 5.974, 23.025], [2.11, 9.476, 24.498], [3.403, 4.22, 24.126], [7.361, 2.476, 24.507], [7.404, 4.218, 22.544], [5.946, 10.017, 20.818], [4.112, 4.282, 20.644], [7.035, 4.503, 19.951], [7.403, 0.728, 22.544], [5.195, 4.169, 19.004], [7.402, 7.722, 22.543], [4.551, 9.472, 24.549], [3.404, 0.721, 24.123], [10.08, 0.757, 18.088], [5.99, 5.972, 23.027], [0.367, 7.701, 14.763], [3.405, 7.721, 24.127], [7.36, 9.476, 24.498], [3.61, 8.775, 20.702], [2.153, 4.224, 22.539], [8.583, 5.725, 20.609], [8.655, 7.722, 24.127], [9.804, 2.471, 24.548], [10.124, 0.722, 22.733], [4.751, 7.192, 18.12], [1.592, 0.364, 14.458], [4.551, 2.47, 24.552], [4.602, 10.055, 18.688], [6.111, 2.592, 20.943], [0.197, 0.542, 19.912], [7.361, 5.974, 24.5], [8.94, 6.303, 15.991], [5.735, 5.77, 20.949], [2.153, 7.722, 22.543], [0.74, 9.473, 23.023], [8.656, 0.722, 24.128], [10.372, 9.63, 13.792], [8.02, 4.864, 12.001], [8.294, 9.327, 16.719], [3.999, 8.208, 15.858], [9.078, 2.776, 16.408], [0.158, 2.848, 14.168], [5.987, 9.1, 14.255], [9.856, 5.461, 13.541], [7.732, 5.149, 18.108], [2.371, 5.548, 17.548], [3.491, 2.391, 20.392], [8.814, 0.483, 14.6], [2.934, 9.586, 17.315], [5.17, 2.721, 16.892], [0.563, 9.105, 20.842], [3.891, 4.899, 13.356], [6.596, 0.821, 12.869]]}, "structure_after_r2SCAN": {"cell_angstrom": [10.5, 10.5, 30.0], "elements": "Si O O O O O O O O O Si O Si O O Si Si Si O O O O Si O O O O O Si O O Si O O O Si Si O O O O O O O O Si O Si O O Si Si Si O Si Si Si Si O O Si O O Si O O O Si O O Si O O O Hf Hf Hf O O Hf Hf O O O O Hf O O O Hf O O Hf O O O Hf O O Hf Hf Hf O Hf O O O O Hf O Hf O O O Hf Hf O O O O Hf O Hf O Hf O O O O Hf O O O O O O O Hf O O O O Hf Hf Dy Ba O O O Ba Ba O O Ba O O Dy Ba O Ba O", "tags": "10111111100010110000100100100100111111000100100010111111100011001100011121121111111122221112121212122121122122222111212221212212122211211121122211111111111111111", "positions_angstrom": [[2.844, 1.067, 14.574], [1.604, 3.578, 8.858], [8.954, 1.636, 9.953], [1.999, 6.621, 8.912], [3.865, 6.722, 10.744], [8.374, 9.628, 9.97], [8.013, 2.83, 13.318], [2.445, 4.753, 10.773], [2.772, 9.394, 10.33], [5.848, 6.997, 9.221], [1.526, 3.075, 7.325], [8.261, 9.441, 5.594], [10.265, 1.423, 10.902], [1.726, 1.472, 7.26], [6.086, 7.241, 15.947], [4.57, 6.837, 16.299], [8.939, 3.014, 6.24], [4.393, 4.19, 7.267], [9.164, 0.213, 7.717], [5.529, 4.785, 6.209], [5.269, 8.96, 10.8], [5.599, 0.946, 6.423], [9.341, 0.075, 6.099], [0.378, 2.968, 11.122], [7.541, 5.536, 7.778], [2.897, 3.779, 6.662], [3.813, 0.701, 13.254], [0.413, 10.182, 5.838], [8.28, 0.438, 9.038], [0.208, 5.043, 15.738], [4.138, 5.215, 8.5], [7.196, 8.347, 6.226], [9.226, 8.423, 12.203], [6.081, 6.688, 12.022], [4.516, 0.916, 10.759], [1.326, 9.52, 9.65], [0.374, 6.647, 8.959], [2.664, 2.676, 14.62], [1.435, 9.415, 8.078], [3.192, 10.084, 6.189], [8.231, 4.339, 5.537], [10.16, 0.792, 12.327], [5.116, 2.912, 7.963], [6.744, 0.899, 8.752], [8.348, 7.024, 10.05], [7.1, 5.345, 6.219], [7.702, 2.66, 7.264], [7.386, 6.855, 8.722], [0.223, 8.224, 9.995], [7.171, 6.848, 5.538], [1.029, 4.144, 10.232], [3.158, 5.788, 9.654], [4.922, 1.45, 12.266], [3.655, 0.513, 15.873], [4.283, 9.999, 10.036], [9.092, 8.37, 10.655], [5.375, 7.336, 10.769], [1.708, 10.411, 6.821], [7.702, 8.119, 7.756], [9.097, 1.572, 5.448], [7.406, 1.48, 13.86], [4.998, 3.025, 12.356], [4.488, 10.1, 8.418], [6.295, 1.896, 7.561], [-0.199, 4.287, 18.407], [0.725, 0.451, 10.019], [5.653, 8.899, 6.244], [4.717, 10.113, 6.809], [10.487, 3.394, 6.751], [0.012, 5.394, 10.031], [9.998, 6.224, 14.785], [10.044, 6.775, 7.696], [4.078, 5.828, 24.297], [0.011, 2.254, 20.618], [3.309, 0.213, 20.107], [5.517, 9.331, 22.77], [9.018, 4.517, 16.939], [0.019, 6.054, 20.687], [9.298, 7.356, 18.452], [6.871, 0.908, 20.045], [1.546, 7.42, 20.07], [6.514, 1.431, 15.234], [6.693, 1.136, 18.08], [2.521, 5.604, 19.957], [1.636, 5.83, 24.246], [0.266, 2.33, 22.765], [9.329, 9.33, 24.297], [4.402, 0.581, 22.479], [1.674, 7.703, 18.155], [8.092, 0.812, 16.696], [6.869, 7.834, 19.134], [9.651, 7.58, 22.482], [4.863, 8.101, 19.45], [4.403, 7.579, 22.484], [8.404, 10.132, 20.068], [9.652, 4.081, 22.481], [7.691, 7.493, 17.209], [1.636, 2.33, 24.238], [4.175, 5.372, 15.742], [8.182, 4.078, 23.874], [5.52, 2.33, 22.775], [9.635, 4.094, 20.226], [9.329, 5.829, 24.297], [8.674, 7.573, 20.251], [1.679, 0.04, 19.004], [4.402, 4.079, 22.483], [1.678, 0.578, 22.283], [8.026, 2.931, 19.806], [0.267, 5.831, 22.771], [1.636, 9.334, 24.244], [2.93, 4.077, 23.871], [6.887, 2.332, 24.253], [6.93, 4.075, 22.29], [5.479, 9.876, 20.531], [3.656, 4.06, 20.422], [6.57, 4.408, 19.663], [6.93, 0.585, 22.29], [4.705, 4.048, 18.752], [6.929, 7.58, 22.289], [4.077, 9.329, 24.294], [2.93, 0.578, 23.868], [9.737, 0.66, 17.833], [5.516, 5.828, 22.773], [0.166, 7.679, 14.759], [2.931, 7.578, 23.872], [6.887, 9.333, 24.244], [3.15, 8.62, 20.489], [1.68, 4.081, 22.284], [8.11, 5.596, 20.368], [8.181, 7.579, 23.873], [9.33, 2.328, 24.294], [9.651, 0.579, 22.479], [4.425, 6.926, 17.928], [1.44, 0.221, 14.589], [4.077, 2.327, 24.297], [4.136, 9.739, 18.412], [5.635, 2.491, 20.69], [-0.215, 0.403, 19.674], [6.887, 5.831, 24.246], [8.622, 6.281, 15.761], [5.281, 5.674, 20.683], [1.679, 7.579, 22.288], [0.267, 9.33, 22.769], [8.182, 0.579, 23.873], [10.181, 9.6, 13.793], [7.926, 4.852, 11.869], [7.806, 9.303, 16.507], [3.591, 7.998, 15.706], [8.748, 2.758, 16.24], [0.003, 2.821, 14.138], [5.598, 9.38, 14.57], [9.778, 5.458, 13.394], [7.301, 5.061, 17.84], [2.114, 5.279, 17.405], [3.046, 2.189, 20.128], [8.592, 0.462, 14.472], [2.441, 9.424, 17.005], [4.879, 2.785, 16.567], [0.097, 8.953, 20.582], [3.765, 4.929, 13.223], [6.389, 0.778, 12.725]]}, "notes_on_the_results": {"known_limit": "Where our DFT code holds a lanthanide's 4f shell in the core, it uses pslibrary's PAW files with an added f projector. That projector was set by agreement with VASP, so a repeat in VASP isn't wholly independent. "}, "run_times": ["melt and quench of 2 cells with the learned potential PET-MAD, 64 runs (161 atoms): 2,192 to 5,043 s each on 4 vCPUs (AMD EPYC, Intel Xeon).", "r²SCAN relaxation in our DFT code, 128 runs (161 atoms): 113 to 1,314 s each on 16 vCPUs (AMD EPYC, Intel Xeon).", "HSE06 single point in our DFT code, 4 runs (161 atoms): 537 to 1,134 s each on 16 vCPUs (AMD EPYC, Intel Xeon)."]}